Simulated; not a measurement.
{"formula": "Na2Mg3Cl8", "space_group": "R-3m", "property": "refractive index and optical absorption", "method": {"name": "r²SCAN by independent particles, moved to HSE06's gap, without excitons, local fields, phonons or spin–orbit coupling", "program": "dft", "known_error": "In our tests on 54 crystals with direct gaps over 1.2 eV, it missed the refractive index measured below the gap by 3% on average, while Abbe numbers were about a quarter too high, and absorption near the edge was often only half the measured."}, "notes": ["The onsets rest on HSE06's gap, which is too narrow in such halides, and leave out excitons, which lower a real edge and so take back part of that error. In our tests on five, that gap lay from 1.5 eV under the measured edge of absorption to 0.3 above it.", "The remaining notes are on the crystal's structure and ground state.", "The gap of a halide in r²SCAN is typically 25 to 35% too narrow, by our tests."], "structure": {"cell": {"a": 7.353, "c": 19.523}, "sites": [["Na", "6c", 0, 0, 0.3417], ["Mg", "9d", 0.5, 0, 0.5], ["Cl", "6c", 0, 0, 0.0963], ["Cl", "18h", 0.1585, 0.8415, 0.2388]], "relaxed_in": "r²SCAN", "starting_structure": "a calculated one, made by putting other elements into a structure from the Materials Project or the Crystallography Open Database and relaxing it with the learned potential PET-OMat"}, "values": {"refractive_index_at_long_wavelengths": 1.64, "electronic_permittivity": 2.68, "refractive_index_at_589_nm": 1.66, "refractive_index_at_589_nm_by_polarisation": {"across c": 1.66, "along c": 1.65}, "birefringence_at_long_wavelengths": 0.006, "birefringence_at_589_nm": 0.006, "abbe_number": 51, "onset_of_direct_absorption_at_1_per_μm_eV": 6.66, "onset_above_band_gap_eV": 0.08, "onset_of_direct_absorption_at_10_per_μm_eV": 7.53, "direct_absorption_at_589_nm_per_μm": 0, "efficiency_of_an_ideal_solar_cell_0.5_μm_thick_by_direct_absorption_percent": 0.0}, "ground_state": {"method": "r²SCAN", "program": "dft", "energy_above_hull_meV_per_atom": 1, "magnetic_order": "none"}, "notes_on_the_results": {"notes": ["Every transition is moved up by 0.60 eV, which makes the least direct gap 6.64 eV, as in HSE06. The band gap in HSE06 is 6.58 eV, and without phonons nothing is absorbed between the two.", "The transition across r²SCAN's least direct gap, at Γ, is allowed: its Kane energy 2|p|²/m is 4.77 eV, as a mean over polarisations (7.2 across c and 0.00 along c). That is summed over the 2 transitions within about 0.03 eV of the lowest.", "Some polarisation reaches 1 per μm at 6.65 eV, and at 6.78 eV all of them do, a spread of 0.13 eV. By axis, it is first reached at 6.65 eV across c and 6.78 eV along c.", "Up to 14 eV, the mean ε₂, smoothed by 0.1 eV, has peaks of 6.0 at 10.8 eV and 5.0 at 12.5 eV."]}, "run_times": {"this_property": ["HSE06 single point with band energies (13 atoms, 16 k-points, bands at 2 k-points): 17 s on 16 vCPUs (Intel Xeon).", "r²SCAN single point with independent-particle optics (13 atoms, 4×4×4 k-mesh, 114 bands, k·p interpolation between the k-points): 74 s on 4 vCPUs (Intel Xeon).", "r²SCAN single point with independent-particle optics (13 atoms, 4×4×4 k-mesh, 1 k-point for the optics, 37 empty bands): 22 s on 4 vCPUs (Intel Xeon).", "Together these used 11 vCPU-minutes."]}}